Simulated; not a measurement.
{"formula": "Ca2Cu3AuAs4", "space_group": "P-4m2", "property": "optical response and colour of a metal", "method": {"name": "r²SCAN", "program": "dft", "known_error": "In our tests on 21 metals, its reflectance near 633 nm missed the measured one by 4 percentage points in the median, but by 19 to 28 in copper, TiN and AuAl₂, and in an earlier test by 38 in VN."}, "notes": ["The spectrum is that of independent particles, without local fields or spin–orbit coupling. The free electrons' damping isn't calculated, but taken as 0.1 eV. The transitions between bands are smeared by 0.1 eV, and their lifetimes, which would smooth peaks and dips, are left out.", "A reflectance is a flat surface's at normal incidence, and the colour is that of its mirror reflection in daylight. They and ε are means over polarisations. The film is free-standing and has that mean ε, and the sunlight is AM1.5G. The sphere is far smaller than the wavelength, and a value for a range is a mean over photon energy. The dip is the lowest clear local minimum from 390 to 750 nm, and its place is only rough.", "r²SCAN puts the filled d bands of Cu too high, so any transitions from them begin too low, in a true metal by some tenths of an eV.", "The lowest plasmon is taken as the first energy at which ε₁ rises through zero with an ε₂ under 2, or under 5 if that zero is sharp. The strongest peak of energy loss can lie far higher. Over 8 eV ε₁ often grazes zero, so the plasmon can be many eV wide, and another zero could have counted. Its energy hasn't been tested against measurement."], "values": {"unscreened_plasma_energy_of_free_electrons_eV": 4.3, "least_unscreened_plasma_energy_over_polarisations_eV": 2.42, "polarisation_of_plasmon_and_onset": "across c", "lowest_plasmon_eV": 14.85, "interband_onset_eV": null, "reflectance_percent": {"450 nm": 41, "550 nm": 40, "633 nm": 41, "650 nm": 41}, "permittivity_at_633_nm": {"ε1": 6.7, "ε2": 12}, "dip_in_reflectance": {"wavelength_nm": 580, "reflectance_percent": 39}, "interband_ε2": {"0.5 eV": 50, "0.75 eV": 31, "1 eV": 16, "1.25 eV": 10, "1.5 eV": 6.8, "2 eV": 12, "3 eV": 12, "5 eV": 7.7}, "colour_CIELAB": {"L*": 70, "a*": 0, "b*": -2, "C*": 2}, "sunlight_absorbed_by_an_opaque_piece_percent": 48, "daylight_through_a_10_nm_film_percent": 33, "width_of_hyperbolic_range_eV": 0.51, "absorption_of_a_small_sphere_in_water_um2_per_um3": {"400 to 700 nm": 16, "700 to 1350 nm": 7.9}, "mean_interband_ε2_from_800_to_2500_nm": 20}, "structure": {"cell": {"a": 4.223, "c": 10.336}, "sites": [["Ca", "2g", 0, 0.5, 0.2468], ["Cu", "1a", 0, 0, 0], ["Cu", "2g", 0, 0.5, 0.6257], ["Au", "1b", 0.5, 0.5, 0], ["As", "1c", 0.5, 0.5, 0.5], ["As", "1d", 0, 0, 0.5], ["As", "2g", 0, 0.5, 0.8531]], "relaxed_in": "r²SCAN", "starting_structure": "a calculated one from the Alexandria database"}, "ground_state": {"method": "r²SCAN", "program": "dft", "energy_above_hull_meV_per_atom": 55, "magnetic_order": "none"}, "notes_on_the_results": {"notes": ["The free electrons' plasma energy is 4.30 eV (5.0 across c and 2.4 along c). The plasmon is given for light polarised across c, where the crystal conducts best. That polarisation's ε₁ first rises through zero at 1.89 eV, but with an ε₂ of 7.6 that is too damped to count as a plasmon. The lowest zero that is sharp, or has little loss, is the plasmon at 14.85 eV.", "Up to 8 eV, the mean ε₂ of the transitions between bands has a local peak of 13 at 2.3 eV. For light polarised across c, the ε₂ of the transitions between bands is already over 1 at 0.3 eV, the lowest energy that is looked at, so no onset is given. A clear window, in which it stays under 1 just above the plasmon, is looked for only where the plasmon lies under 5 eV.", "At 633 nm, by axis, ε is 0.74 + 7.8i across c and 19 + 21i along c. Depending on the polarisation, it reflects 36% across c and 50% along c, a contrast of 14 points.", "Between 0.5 and 5 eV, a small sphere of it in water absorbs with its most prominent peak at 1.72 eV, where its cross-section for each volume is 18 μm² per μm³ and ε is −3.0 + 7.0i for the polarisation that absorbs most. By 5 eV that cross-section has risen further, to 65. The sphere's plasmon needs ε₁ near −3.5 and a small ε₂.", "From 1.03 eV to 1.54 eV the crystal is hyperbolic: ε₁ is negative for one polarisation and positive for another, and in both larger in size than ε₂. The loss matters least at 1.28 eV, where ε is −17 + 13i across c and 11 + 5.2i along c. Its lower end is set by the positive ε₁, and just beyond it ε is 6.9 + 7.1i along c. Its upper end is set by the negative ε₁, and just beyond it ε is −7.8 + 7.9i across c."]}, "run_times": {"this_property": ["r²SCAN single point with independent-particle optics (10 atoms, 300 k-points, 75-point k-mesh for the optics, 144 bands, k·p interpolation between the k-points): 83 s on 4 vCPUs (AMD EPYC)."]}}